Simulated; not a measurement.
{"formula": "BaHf(PO4)2", "space_group": "C2/m", "property": "surface energy and band edges", "of": {"face": "(1 1 -2)", "termination": "O, with O at 0.49 Å, O at 1.01 Å and PO at 1.26 Å beneath it as cut"}, "method": {"name": "r²SCAN on a slab, with HSE06 for the band edges that are marked so", "program": "dft", "known_error": "In our tests on ten faces, ionisation energies were on average 0.4 eV off in HSE06 and 0.8 in r²SCAN, and up to 1.1 and 1.7 too low (MgO), and seven faces' affinities 0.3 and 0.4 eV off on average, and up to 0.9 and 1.2; the surface energy is untested."}, "notes": ["The band edges are the crystal's own, and leave out the face's states in the gap.", "The cut parts a slightly buckled plane of atoms, and a face that ends in the whole plane can have very different values.", "The cut breaks 10.1 Ba–O (2.83 to 3.18 Å) and 3.4 Hf–O (2.08 Å) bonds per nm², for the two new faces together.", "The slab is bare and stoichiometric. A learned potential (PET-OMat) chose its cut and starting positions, from which r²SCAN relaxed it, with its middle held. A reconstruction may have been missed.", "The values leave out spin–orbit coupling.", "The remaining notes are on the crystal's structure and ground state.", "The gap in r²SCAN is typically 20 to 30% too narrow, by our tests."], "values": {"surface_energy_J_per_m2": 0.72, "ionisation_energy_eV": 7.89, "electron_affinity_eV": 2.26, "ionisation_energy_hse06_eV": 8.73, "electron_affinity_hse06_eV": 1.91, "gap_at_face_eV": 4.94, "filled_surface_states_above_valence_top_eV": 0.69, "tensile_surface_stress_averaged_over_directions_N_per_m": 0.8, "outer_atoms_move_out_from_slab_middle_A": {"O": -0.21}}, "structure": {"cell": {"a": 8.546, "b": 5.313, "c": 7.892, "beta": 93.46}, "sites": [["Ba", "2a", 0, 0, 0], ["Hf", "2c", 0, 0, 0.5], ["P", "4i", 0.3636, 0, 0.719], ["O", "4i", 0.2282, 0, 0.5828], ["O", "4i", 0.313, 0, 0.8991], ["O", "8j", 0.0349, 0.2637, 0.3111]], "relaxed_in": "r²SCAN", "starting_structure": "a calculated one from the Materials Project", "slab": {"atoms": 72, "thickness_A": 18.1, "surface_cell": {"a": 5.03, "b": 11.83, "gamma": 94.8}}}, "ground_state": {"method": "r²SCAN", "program": "dft", "energy_above_hull_meV_per_atom": 0, "magnetic_order": "none"}, "run_times": {"this_property": ["The learned potential PET-OMat, first guess at the structure, which DFT may not use (12 atoms): 13 s on 4 vCPUs (AMD EPYC).", "The learned potential PET-OMat, screening and relaxations of candidate slabs, 3 runs (at most 128 atoms): from 1.9 min (1 face) to 12 min (14 faces) on 16 vCPUs (Intel Xeon), summing to 16 min.", "r²SCAN relaxation in a fixed cell, 6 runs (8 k-points, cell with vacuum): from 28 s (48 atoms, 7 steps) to 80 s (72 atoms, 8 steps) on 16 vCPUs (AMD EPYC), summing to 4.5 min.", "r²SCAN single point, 8 runs (cell with vacuum): from 11 s (48 atoms, 6 k-points) to 46 s (72 atoms, 8 k-points) on 16 vCPUs (AMD EPYC), summing to 3.6 min.", "r²SCAN single point, 4 runs: from 10 s (12 atoms, 64 k-points) to 32 s (48 atoms, 6 k-points, cell with vacuum) on 4 vCPUs (AMD EPYC), summing to 71 s.", "r²SCAN single point with band energies, 3 runs (72 atoms, cell with vacuum): from 78 s (12 k-points, bands at 22 k-points) to 84 s (8 k-points, bands at 18 k-points) on 16 vCPUs (AMD EPYC), summing to 4.0 min.", "r²SCAN single point with band energies, 2 runs (12 atoms, bands at 1 k-point): 6 s (48 k-points) and 8 s (30 k-points) on 4 vCPUs (AMD EPYC).", "HSE06 single point with band energies (12 atoms, 30 k-points, bands at 3 k-points): 12 s on 16 vCPUs (AMD EPYC).", "HSE06 single point, 3 runs (48 atoms, 6 k-points, cell with vacuum): 16 to 24 min each on 16 vCPUs (AMD EPYC), summing to 65 min.", "Together these used 25 vCPU-hours.", "These runs were for 3 cuts of its faces together."]}}